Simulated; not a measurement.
{"formula": "Zr2CoPt3Si4", "space_group": "P-4m2", "property": "altermagnetism and spin splitting", "method": {"name": "r²SCAN", "program": "dft", "known_error": "Its classing of a given order agreed with a second analysis for all 137 antiferromagnets in our tests, so it is as sure as the calculated order and structure."}, "notes": ["In the calculated order, spins are opposed in half of the Co–Co pairs at 3.82 Å and in all at 5.40 Å. The real crystal's pattern can be another.", "The values leave out spin–orbit coupling.", "The remaining notes are on the crystal's structure and ground state.", "r²SCAN puts the magnetic metals Cr, Fe and Co too low in energy beside many of their compounds, so one that has been made can seem unstable, most of all where that element is among its competing phases.", "r²SCAN can give a metal moments that are too large, or that the real one lacks, and can choose the wrong order."], "values": {"is_altermagnet": false, "largest_spin_moment_within_a_sphere_μB": 0.94}, "structure": {"cell": {"a": 3.821, "c": 10.63}, "sites": [["Zr", "2g", 0, 0.5, 0.2184], ["Co", "1a", 0, 0, 0], ["Pt", "1b", 0.5, 0.5, 0], ["Pt", "2g", 0, 0.5, 0.6412], ["Si", "1c", 0.5, 0.5, 0.5], ["Si", "1d", 0, 0, 0.5], ["Si", "2g", 0, 0.5, 0.8644]], "relaxed_in": "r²SCAN", "starting_structure": "a calculated one from the Alexandria database"}, "ground_state": {"method": "r²SCAN", "program": "dft", "energy_above_hull_meV_per_atom": 26, "magnetic_order": "antiferromagnetic"}, "notes_on_the_results": {"notes": ["It isn't an altermagnet, since a translation takes one spin's atoms to the other's, which makes the two spins' bands the same at every k-point. None of the orders that were searched is one."]}}